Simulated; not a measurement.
{"material": "amorphous SiO₂/largely crystalline HfO₂ with an oxide layer of 50% Dy and 50% Sn", "family": "dipole layers between amorphous silica and largely crystalline hafnia", "design": {"dopant": "Sn", "codopant": "Dy", "share": 50}, "added_cations_1e14_per_cm2": {"Dy": 3.63, "Sn": 3.63}, "method": "Learned potentials made this structure. NEP89 quenched the two films, and PET-MAD relaxed them, and then, with every mass set to 25 u, melted the middle of the stack at 5000 K, held it at 3200 K for 4.5 ps, cooled it to 1400 K in 9 ps and then to 100 K, and relaxed it. r²SCAN in our DFT code at 500 eV (PAW, Γ point, dipole correction) then relaxed it for up to 12 steps, towards 0.12 eV/Å. Atoms tagged 0 stayed where the potentials put them, and those tagged 2 moved as one body. The undoped stacks' and crystalline oxides' values were calculated beforehand in our DFT code, with the same PAW files. A threshold shift is the vacuum step of a blank, which is the same stack with a layer of HfO₂, less this stack's. The learned potential is poor for open 4f shells, so it melted Y in place of Dy, and only the DFT relaxation tells the two apart. There Dy is trivalent, with its 4f electrons held in the core, so their levels are left out of the gap.", "check_against_measurements": "This method missed its check: for six elements, differences between mean shifts were 0.32 V off, where 0.25 was allowed and predicting no change gives 0.44. That supports a large change's direction, and not its size. The other quantities are unchecked. Measured with Dy alone, in other stacks: about −0.25 V from a 1 nm cap, of which an unknown share reached the interface (Van Elshocht et al., Journal of Vacuum Science and Technology B 27, 209, 2009). No measured shift was compared for Sn.", "limits": "There is no silicon channel, gate metal or fixed charge, and the layer was put at the interface by hand. The potentials have no explicit long-range electrostatics. PET-MAD's energies favour large dipoles more than r²SCAN's do, so it probably exaggerates differences between layers. The slab's free faces can set its gap. The melt's height is fixed by an assumed volume for each oxide, which the added thickness mostly repeats.", "note": "This is one small glass. Its step scatters from glass to glass by 0.6 to 1.2 V, depending on the layer, so only the mean of many is a prediction. A state's shares are as our DFT code divides it among the atoms, and another division would give other shares.", "caution": "Some of these results are doubtful; see the notes after them.", "zero_of_the_shifts": "The blank only adds HfO₂ to HfO₂, which should shift nothing, yet its vacuum step lies 0.26 ± 0.05 V from that of the stack with no layer, for an unknown cause. So the zero of these shifts is unsure by about that much, and those from the blank were mostly more negative than the measured ones. This layer's mean shift is negative from the blank and positive from the stack with no layer, so the calculation doesn't show which way it moves a threshold.", "threshold_shift_of_all_cells_V": {"mean": -0.231, "standard_error": 0.069, "cells": 121, "mean_from_the_stack_with_no_layer": 0.03}, "r2SCAN": {"vacuum_step_hafnia_less_silica_eV": 0.009, "slab_gap_eV": 1.782, "highest_filled_state_shares": {"O": 0.96, "Si": 0.0, "Hf": 0.04, "Dy": 0.0, "Sn": 0.0}, "lowest_empty_state_shares": {"O": 0.57, "Si": 0.06, "Hf": 0.0, "Dy": 0.0, "Sn": 0.37}, "threshold_shift_V": -1.304, "largest_force_left_eV_per_angstrom": 0.061, "dopants": {"Dy": {"effective_coordination_number": 5.21, "oxygen_bond_angstrom": 2.271, "share_of_its_oxygens_on_Si": 0.72, "share_of_its_oxygens_on_Hf": 0.39}, "Sn": {"effective_coordination_number": 4.56, "oxygen_bond_angstrom": 2.001, "share_of_its_oxygens_on_Si": 0.47, "share_of_its_oxygens_on_Hf": 0.47}}, "Si_O_Si_bridges": 36, "oxygens_on_one_Si": 24, "O_O_bonds": 0}, "structure_from_the_learned_potentials": {"cell_angstrom": [10.5, 10.5, 29.0], "elements": "O O Si O O O O Si O O O Si O O O Si O Si Si O O O O O O O Si O Si Si O O O Si O O Si O Si O Si O O O O Si O O Si O Si O O O O Si O O Si O O Si Si O O Si Si O Si Si O O O O Hf O O O O O O O O O Hf Hf O Hf Hf O O Hf O Hf O O O Hf O Hf Hf O O O O O O Hf Hf O O O Hf Hf O O Hf O Hf O O Hf O O O Hf O O O O Hf Hf O Hf O O O Hf O O O O Hf Hf Dy Sn O O Sn O O O O O Dy O O O Dy Sn O O O Sn O Dy", "tags": "1000100110000110010010110010011010101111100110011111001110000100111100112212111222122212111221121121212122212211121212112222122111122211211121211111111111111111111111", "positions_angstrom": [[7.012, 2.805, 9.394], [10.329, 9.98, 5.264], [3.38, 1.358, 5.967], [6.757, 5.049, 8.161], [1.054, 9.463, 9.509], [6.169, 8.656, 5.463], [4.841, 9.188, 7.646], [3.471, 6.369, 13.695], [3.291, 8.908, 10.708], [3.032, 5.545, 5.038], [8.821, 7.913, 5.34], [7.364, 7.682, 6.007], [7.902, 3.769, 6.192], [7.901, 8.919, 13.211], [0.452, 2.101, 10.28], [0.332, 0.782, 6.082], [10.494, 8.426, 7.372], [4.059, 2.155, 8.969], [10.331, 9.633, 8.461], [9.469, 2.91, 8.188], [6.448, 8.724, 9.888], [4.723, 3.605, 8.788], [1.87, 3.596, 12.054], [5.188, 0.988, 9.548], [10.488, 4.592, 6.484], [1.016, 7.548, 5.073], [10.26, 3.415, 9.525], [3.54, 8.05, 5.701], [9.413, 3.357, 6.627], [6.025, 5.281, 12.239], [9.478, 4.045, 10.78], [0.295, 0.471, 7.686], [2.063, 1.066, 12.327], [10.304, 8.426, 5.742], [6.654, 3.85, 12.653], [1.853, 0.997, 5.646], [0.931, 10.443, 12.947], [5.813, 2.957, 17.367], [1.811, 2.262, 11.208], [9.471, 6.676, 12.836], [2.108, 8.261, 17.75], [9.912, 2.078, 5.76], [6.963, 6.157, 5.703], [7.799, 0.748, 10.62], [0.872, 4.505, 8.965], [3.625, 4.202, 5.805], [1.872, 6.428, 7.204], [1.905, 5.979, 13.586], [7.492, 9.07, 8.68], [7.143, 0.136, 8.154], [6.14, 4.184, 9.339], [3.634, 0.642, 15.379], [3.558, 1.579, 7.574], [3.666, 2.724, 5.115], [2.989, 2.076, 10.118], [6.927, 1.185, 9.413], [3.641, 7.978, 13.701], [4.324, 0.111, 5.5], [2.386, 6.914, 5.72], [5.187, 4.408, 6.172], [7.48, 7.823, 7.606], [1.654, 8.534, 10.691], [4.714, 9.126, 6.044], [2.556, 3.998, 7.028], [1.054, 9.101, 12.077], [8.145, 7.294, 13.46], [9.864, 3.461, 15.293], [1.688, 7.705, 16.242], [6.7, 4.818, 6.549], [1.29, 4.928, 7.44], [6.845, 6.554, 12.76], [8.982, 9.292, 9.24], [6.359, 5.754, 23.897], [1.109, 8.508, 22.136], [4.9, 4.581, 16.289], [1.101, 5.78, 21.945], [5.015, 7.578, 19.186], [5.901, 6.348, 16.857], [5.755, 1.944, 20.052], [4.613, 8.51, 22.125], [4.612, 0.535, 21.94], [6.36, 0.504, 23.892], [4.797, 3.001, 14.832], [2.857, 5.756, 23.891], [9.862, 9.628, 22.434], [8.108, 1.791, 23.529], [2.759, 4.619, 20.25], [8.108, 7.04, 23.527], [8.352, 8.533, 19.789], [5.46, 9.18, 15.453], [8.451, 2.097, 19.178], [4.609, 1.793, 23.523], [4.608, 3.259, 22.134], [4.864, 0.281, 19.818], [6.158, 4.746, 20.213], [9.859, 8.193, 23.961], [6.857, 4.524, 15.499], [3.108, 9.15, 15.195], [6.357, 8.195, 23.948], [4.517, 5.833, 19.846], [4.609, 7.045, 23.518], [6.516, 9.534, 20.327], [6.357, 2.945, 23.958], [10.058, 0.722, 12.887], [1.105, 3.256, 22.134], [9.856, 5.751, 23.897], [8.115, 8.505, 22.136], [0.773, 5.893, 19.852], [9.854, 4.375, 22.427], [9.856, 2.943, 23.954], [9.738, 7.122, 19.769], [10.075, 4.35, 20.286], [7.904, 5.91, 16.559], [2.856, 4.376, 22.427], [9.824, 9.832, 20.225], [2.862, 8.194, 23.948], [5.702, 8.28, 17.475], [9.862, 0.502, 23.906], [9.837, 3.257, 18.512], [2.174, 7.125, 18.899], [2.857, 2.944, 23.954], [2.862, 9.627, 22.423], [8.115, 0.529, 21.949], [4.61, 5.78, 21.941], [2.924, 10.029, 20.291], [1.107, 1.791, 23.526], [2.864, 0.503, 23.89], [1.177, 9.531, 18.098], [1.058, 2.058, 19.076], [3.696, 1.53, 18.383], [4.996, 1.207, 16.737], [6.359, 4.376, 22.428], [8.106, 3.252, 22.134], [1.106, 7.042, 23.525], [8.254, 4.574, 18.099], [6.81, 1.124, 15.672], [8.107, 5.779, 21.945], [2.671, 3.324, 18.453], [1.534, 10.139, 14.409], [0.855, 3.523, 14.652], [1.105, 0.533, 21.945], [5.703, 10.317, 17.967], [6.366, 9.628, 22.423], [6.858, 3.215, 19.07], [0.522, 5.562, 11.908], [1.111, 0.175, 19.729], [2.878, 3.509, 16.437], [7.695, 7.992, 17.971], [6.774, 2.818, 14.39], [4.47, 5.546, 12.708], [1.033, 4.677, 18.089], [1.416, 6.978, 10.592], [9.691, 5.052, 15.758], [8.804, 3.004, 14.146], [1.462, 5.462, 15.821], [4.154, 4.788, 18.184], [9.851, 2.565, 16.614], [3.723, 5.828, 15.234], [8.706, 2.078, 12.005], [6.822, 10.103, 14.301], [3.597, 8.794, 17.223], [8.072, 7.199, 15.081], [5.982, 5.136, 10.602], [4.677, 9.423, 9.539], [6.829, 1.204, 13.112], [2.681, 2.399, 14.34]]}, "structure_after_r2SCAN": {"cell_angstrom": [10.5, 10.5, 29.0], "elements": "O O Si O O O O Si O O O Si O O O Si O Si Si O O O O O O O Si O Si Si O O O Si O O Si O Si O Si O O O O Si O O Si O Si O O O O Si O O Si O O Si Si O O Si Si O Si Si O O O O Hf O O O O O O O O O Hf Hf O Hf Hf O O Hf O Hf O O O Hf O Hf Hf O O O O O O Hf Hf O O O Hf Hf O O Hf O Hf O O Hf O O O Hf O O O O Hf Hf O Hf O O O Hf O O O O Hf Hf Dy Sn O O Sn O O O O O Dy O O O Dy Sn O O O Sn O Dy", "tags": "1000100110000110010010110010011010101111100110011111001110000100111100112212111222122212111221121121212122212211121212112222122111122211211121211111111111111111111111", "positions_angstrom": [[7.01, 2.806, 9.4], [10.329, 9.98, 5.264], [3.38, 1.358, 5.967], [6.757, 5.049, 8.161], [1.06, 9.456, 9.496], [6.169, 8.656, 5.463], [4.841, 9.188, 7.646], [3.396, 6.372, 13.723], [3.286, 8.942, 10.722], [3.032, 5.545, 5.038], [8.821, 7.913, 5.34], [7.364, 7.682, 6.007], [7.902, 3.769, 6.192], [7.782, 8.94, 13.224], [0.453, 2.103, 10.243], [0.332, 0.782, 6.082], [10.494, 8.426, 7.372], [4.046, 2.164, 8.977], [10.331, 9.633, 8.461], [9.469, 2.91, 8.188], [6.427, 8.72, 9.874], [4.723, 3.605, 8.788], [1.774, 3.648, 12.021], [5.178, 0.993, 9.546], [10.488, 4.592, 6.484], [1.016, 7.548, 5.073], [10.25, 3.423, 9.53], [3.54, 8.05, 5.701], [9.413, 3.357, 6.627], [5.961, 5.273, 12.266], [9.446, 4.037, 10.776], [0.295, 0.471, 7.686], [2.03, 1.116, 12.331], [10.304, 8.426, 5.742], [6.569, 3.836, 12.692], [1.853, 0.997, 5.646], [0.902, 10.494, 12.943], [5.786, 2.997, 17.392], [1.782, 2.298, 11.204], [9.404, 6.745, 12.806], [2.02, 8.311, 17.79], [9.912, 2.078, 5.76], [6.963, 6.157, 5.703], [7.753, 0.744, 10.668], [0.858, 4.516, 8.96], [3.625, 4.202, 5.805], [1.872, 6.428, 7.204], [1.831, 5.971, 13.609], [7.488, 9.071, 8.687], [7.15, 0.145, 8.177], [6.139, 4.186, 9.348], [3.561, 0.661, 15.482], [3.558, 1.579, 7.574], [3.666, 2.724, 5.115], [2.988, 2.108, 10.134], [6.916, 1.188, 9.44], [3.535, 7.986, 13.734], [4.324, 0.111, 5.5], [2.386, 6.914, 5.72], [5.187, 4.408, 6.172], [7.48, 7.823, 7.606], [1.646, 8.558, 10.71], [4.714, 9.126, 6.044], [2.556, 3.998, 7.028], [1.037, 9.15, 12.075], [8.075, 7.321, 13.467], [9.784, 3.471, 15.348], [1.606, 7.75, 16.275], [6.7, 4.818, 6.549], [1.29, 4.928, 7.44], [6.793, 6.54, 12.78], [8.983, 9.286, 9.239], [6.244, 5.871, 23.97], [0.993, 8.625, 22.209], [4.832, 4.622, 16.351], [0.985, 5.898, 22.018], [4.949, 7.607, 19.243], [5.832, 6.374, 16.898], [5.641, 2.039, 20.094], [4.497, 8.627, 22.197], [4.496, 0.652, 22.012], [6.244, 0.621, 23.965], [4.716, 3.009, 14.897], [2.741, 5.873, 23.964], [9.746, 9.745, 22.507], [7.992, 1.908, 23.602], [2.646, 4.699, 20.305], [7.992, 7.157, 23.599], [8.243, 8.598, 19.877], [5.369, 9.161, 15.474], [8.352, 2.207, 19.285], [4.493, 1.91, 23.596], [4.492, 3.376, 22.207], [4.77, 0.361, 19.899], [6.067, 4.834, 20.296], [9.743, 8.31, 24.034], [6.775, 4.556, 15.519], [3.043, 9.168, 15.242], [6.241, 8.312, 24.021], [4.415, 5.885, 19.925], [4.493, 7.162, 23.591], [6.397, 9.623, 20.392], [6.241, 3.062, 24.031], [10.02, 0.754, 12.857], [0.989, 3.373, 22.206], [9.74, 5.868, 23.97], [7.999, 8.622, 22.209], [0.682, 5.97, 19.927], [9.738, 4.492, 22.499], [9.74, 3.06, 24.027], [9.669, 7.225, 19.858], [9.974, 4.447, 20.336], [7.829, 5.941, 16.577], [2.74, 4.493, 22.499], [9.709, 9.924, 20.274], [2.747, 8.312, 24.02], [5.626, 8.311, 17.546], [9.747, 0.62, 23.978], [9.746, 3.321, 18.591], [2.092, 7.164, 18.925], [2.741, 3.061, 24.026], [2.746, 9.744, 22.495], [7.999, 0.646, 22.021], [4.494, 5.897, 22.014], [2.815, 10.114, 20.348], [0.992, 1.908, 23.598], [2.748, 0.62, 23.963], [1.105, 9.591, 18.15], [0.964, 2.114, 19.133], [3.613, 1.617, 18.431], [4.918, 1.259, 16.835], [6.243, 4.493, 22.501], [7.99, 3.369, 22.207], [0.99, 7.159, 23.598], [8.165, 4.645, 18.133], [6.732, 1.115, 15.725], [7.991, 5.896, 22.017], [2.574, 3.402, 18.52], [1.503, 10.213, 14.41], [0.779, 3.507, 14.713], [0.989, 0.65, 22.017], [5.589, 10.348, 18.031], [6.25, 9.745, 22.496], [6.754, 3.308, 19.141], [0.469, 5.603, 11.924], [1.002, 0.228, 19.789], [2.79, 3.579, 16.493], [7.607, 8.059, 18.044], [6.69, 2.821, 14.45], [4.409, 5.569, 12.722], [0.942, 4.742, 18.134], [1.418, 7.0, 10.621], [9.613, 5.073, 15.766], [8.723, 2.988, 14.206], [1.389, 5.471, 15.882], [4.13, 4.783, 18.271], [9.747, 2.611, 16.69], [3.651, 5.835, 15.258], [8.634, 2.116, 12.05], [6.744, 10.112, 14.36], [3.517, 8.818, 17.27], [8.021, 7.227, 15.088], [5.969, 5.121, 10.621], [4.662, 9.428, 9.538], [6.762, 1.206, 13.158], [2.611, 2.376, 14.444]]}, "notes_on_the_results": {"known_limit": "Where our DFT code holds a lanthanide's 4f shell in the core, it uses pslibrary's PAW files with an added f projector. That projector was set by agreement with VASP, so a repeat in VASP isn't wholly independent. "}, "run_times": ["melt and quench of 2 cells with the learned potential PET-MAD, 64 runs (166 atoms): 2,540 to 7,335 s each on 4 vCPUs (AMD EPYC, Intel Xeon).", "r²SCAN relaxation in our DFT code, 127 runs (166 atoms): 110 to 2,167 s each on 16 vCPUs (AMD EPYC, Intel Xeon).", "HSE06 single point in our DFT code, 3 runs (166 atoms): 571 to 743 s each on 16 vCPUs (AMD EPYC)."]}